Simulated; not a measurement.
{"formula": "C16H16N2", "space_group": "Cc", "property": "spin–orbit splittings at the band edges", "method": {"name": "r²SCAN with spin–orbit coupling", "program": "dft", "known_error": "In our tests on 11 semiconductors with no atom heavier than tellurium, r²SCAN's split-off energies were typically 5% under the measured ones (in Carrier and Wei, arXiv:cond-mat/0403409), while its gaps are usually too narrow, and its spin splittings have had only one test against measurement (Sakano et al., arXiv:1205.3005)."}, "notes": ["The bands, and so the gap, were made self-consistent with spin–orbit coupling, with no atom moved.", "Coordinates of k are in the reciprocal axes of the conventional cell.", "The remaining notes are on the crystal's structure and ground state.", "In a crystal of molecules, the gap in r²SCAN+rVV10 was typically 35 to 45% narrower than by G₀W₀ in our tests."], "values": {"r²SCAN_gap_without_the_coupling_eV": 3.03, "r²SCAN_gap_with_the_coupling_eV": 3.03, "valence_top_at": "near k = (0, 0.33, 0.01)", "conduction_bottom_at": "zone-boundary point k = (1, 0, 0)", "valence_spin_splitting_meV": 0, "conduction_spin_splitting_meV": 0, "conduction_spin_splitting_coefficient_α_eV_Å": "under 0.05"}, "structure": {"cell": {"a": 17.623, "b": 7.568, "c": 12.049, "beta": 131.52}, "sites": [["C", "4a", 0, -0.0079, 0], ["C", "4a", 0.0026, 0.2276, 0.138], ["C", "4a", 0.0542, 0.1159, 0.6249], ["C", "4a", 0.0578, 0.1199, 0.2629], ["C", "4a", 0.0838, 0.0511, 0.7566], ["C", "4a", 0.1133, 0.4755, 0.892], ["C", "4a", 0.1492, 0.4121, 0.029], ["C", "4a", 0.1805, 0.4813, 0.8667], ["C", "4a", 0.2483, 0.3546, 0.1357], ["C", "4a", 0.2795, 0.4224, 0.9748], ["C", "4a", 0.2801, 0.1326, 0.6942], ["C", "4a", 0.3148, 0.3588, 0.1103], ["C", "4a", 0.3537, 0.0948, 0.5637], ["C", "4a", 0.3641, 0.0951, 0.698], ["C", "4a", 0.4656, 0.0904, 0.6355], ["C", "4a", 0.4753, 0.3368, 0.5074], ["H", "4a", 0.0744, 0.249, 0.6195], ["H", "4a", 0.0808, 0.17, 0.3657], ["H", "4a", 0.0971, 0.4044, 0.0475], ["H", "4a", 0.1267, 0.1342, 0.8546], ["H", "4a", 0.1552, 0.469, 0.2627], ["H", "4a", 0.2179, 0.0387, 0.6214], ["H", "4a", 0.2492, 0.2649, 0.6497], ["H", "4a", 0.2732, 0.3048, 0.2398], ["H", "4a", 0.3053, 0.1235, 0.8046], ["H", "4a", 0.3302, 0.4275, 0.9531], ["H", "4a", 0.3124, -0.0244, 0.4984], ["H", "4a", 0.3127, 0.2093, 0.4922], ["H", "4a", 0.3924, 0.3133, 0.1932], ["H", "4a", 0.4348, 0.2505, 0.4115], ["H", "4a", 0.4773, -0.0022, 0.5783], ["H", "4a", 0.4763, 0.4426, 0.8967], ["N", "4a", 0.0135, 0.4765, 0.2834], ["N", "4a", 0.4533, 0.0512, 0.8174]], "relaxed_in": "r²SCAN+rVV10", "starting_structure": "a measured one from the Crystallography Open Database"}, "ground_state": {"method": "r²SCAN+rVV10", "program": "dft", "energy_above_hull_meV_per_atom": 178, "magnetic_order": "none"}, "notes_on_the_results": {"notes": ["Without the coupling, neither edge is a threefold level that lies clear of the other bands, so no split-off energy is given.", "Spins at the valence edge: the band's two branches lie within 1 meV of each other. The edge is a valley away from the k-points at which time reversal makes them meet, so it has no linear coefficient.", "Spins at the conduction edge: the band's two branches lie within 1 meV of each other. Near the zone-boundary point k = (1, 0, 0) they have no splitting that is linear in k, or one with a coefficient under 0.05 eV Å.", "The remaining notes are on the crystal's structure and ground state.", "Its volume ends 8% smaller than in the measured structure from which it began. The calculation leaves out thermal and zero-point expansion."]}, "run_times": {"this_property": ["r²SCAN single point, 2 runs (68 atoms): 7 s (18 k-points) and 14 s (60 k-points) on 16 vCPUs (AMD EPYC).", "r²SCAN single point with band energies, 2 runs (68 atoms, 18 k-points): 12 s (bands at 19 k-points) and 22 s (bands at 48 k-points) on 16 vCPUs (AMD EPYC).", "r²SCAN+SOC single point with band energies (68 atoms, 18 k-points, with a search for the band edges over many further k-points): 87 s on 16 vCPUs (AMD EPYC).", "Together these used 38 vCPU-minutes."]}}